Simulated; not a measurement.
{"series": "on bare TiN(100): M(NMe₂)₄ dissociates at its bond to NMe₂", "what_changes": "the central atom M", "about": "These values are gathered from the members' own records, and the series may have further members that aren't given here. A pair of members is compared in the methods that have both. The methods disagree on it if two put it in opposite orders, each by more than any stated margin, and it's otherwise too close to tell if one is within that margin. Signs are counted likewise. A percentage is null where the mean size is within the margin. Agreement between methods doesn't show that they're right.", "quantities": [{"quantity": "the barrier from the lowest earlier minimum on the surface to the saddle, in eV", "methods_and_checks": ["Plane-wave PAW DFT on slabs in the DFT code, with no zero-point terms. A learned potential proposed the structures, r²SCAN+rVV10 converged them, and any other method is a single point on those. This sort of step missed our check against measurements. Against 10 barriers from the gas to the dissociation of H₂, CH₄ and NH₃ on elemental metals, derived from experiments, r²SCAN+rVV10 was off by 0.34 eV on average (55% of their mean size), and too low in 9. Of 24 differences over 0.3 eV between those cases, r²SCAN+rVV10 had the right sign in 24, and was off by 0.26 eV (35%) on average. Most of the references are for a rigid face, where ours relaxes. That of H₂ on Ru is on the way in from the gas, where ours is a later saddle. No precursor was checked. RPBE has no dispersion term, so can put a state that dispersion binds, as it does a large adsorbed molecule, far too high. The methods' agreement is therefore also counted without it."], "members": [{"member": "Hf", "note": "Its own record lists a doubt. The program warned of one of its states in rev-vdW-DF2 and RPBE.", "r²SCAN+rVV10": 1.22, "rev-vdW-DF2": 1.17, "RPBE": 1.29}, {"member": "Sn", "note": "A path with no barrier was found."}, {"member": "Zr", "note": "Its own record lists a doubt. The program warned of one of its states in rev-vdW-DF2 and RPBE.", "r²SCAN+rVV10": 1.15, "rev-vdW-DF2": 1.1, "RPBE": 1.23}], "agreement": {"margin": 0.03, "all methods but RPBE": {"on_each_member's_sign": {"agree": 2, "disagree": 0}, "on_each_pair's_order": {"agree": 1, "disagree": 0}}, "all methods": {"on_each_member's_sign": {"agree": 2, "disagree": 0}, "on_each_pair's_order": {"agree": 1, "disagree": 0}}, "rev-vdW-DF2 against r²SCAN+rVV10": {"on_each_member's_sign": {"agree": 2, "disagree": 0}, "on_each_pair's_order": {"agree": 1, "disagree": 0}, "mean_difference": -0.05, "mean_absolute_difference_as_percent_of_the_mean_size": 4.2, "mean_absolute_difference_in_changes_between_members_as_percent_of_their_mean_size": 0.0}, "RPBE against r²SCAN+rVV10": {"on_each_member's_sign": {"agree": 2, "disagree": 0}, "on_each_pair's_order": {"agree": 1, "disagree": 0}, "mean_difference": 0.075, "mean_absolute_difference_as_percent_of_the_mean_size": 6.3, "mean_absolute_difference_in_changes_between_members_as_percent_of_their_mean_size": 14.3}}}, {"quantity": "the largest rise on the whole way from the reactants to the products, any desorption included, in eV", "methods_and_checks": ["Plane-wave PAW DFT on slabs in the DFT code, with no zero-point terms. A learned potential proposed the structures, r²SCAN+rVV10 converged them, and any other method is a single point on those. This sort of step missed our check against measurements. Against 10 barriers from the gas to the dissociation of H₂, CH₄ and NH₃ on elemental metals, derived from experiments, r²SCAN+rVV10 was off by 0.34 eV on average (55% of their mean size), and too low in 9. Of 24 differences over 0.3 eV between those cases, r²SCAN+rVV10 had the right sign in 24, and was off by 0.26 eV (35%) on average. Most of the references are for a rigid face, where ours relaxes. That of H₂ on Ru is on the way in from the gas, where ours is a later saddle. No precursor was checked. RPBE has no dispersion term, so can put a state that dispersion binds, as it does a large adsorbed molecule, far too high. The methods' agreement is therefore also counted without it."], "members": [{"member": "Hf", "note": "Its own record lists a doubt. The program warned of one of its states in rev-vdW-DF2 and RPBE.", "r²SCAN+rVV10": 1.22, "rev-vdW-DF2": 1.17, "RPBE": 1.97}, {"member": "Sn", "note": "No saddle was found. Its own record lists a doubt.", "r²SCAN+rVV10": 0.0}, {"member": "Zr", "note": "Its own record lists a doubt. The program warned of one of its states in rev-vdW-DF2 and RPBE.", "r²SCAN+rVV10": 1.15, "rev-vdW-DF2": 1.1, "RPBE": 1.79}], "agreement": {"margin": 0.03, "all methods but RPBE": {"on_each_member's_sign": {"agree": 2, "disagree": 0}, "on_each_pair's_order": {"agree": 1, "disagree": 0}}, "all methods": {"on_each_member's_sign": {"agree": 2, "disagree": 0}, "on_each_pair's_order": {"agree": 1, "disagree": 0}}, "rev-vdW-DF2 against r²SCAN+rVV10": {"on_each_member's_sign": {"agree": 2, "disagree": 0}, "on_each_pair's_order": {"agree": 1, "disagree": 0}, "mean_difference": -0.05, "mean_absolute_difference_as_percent_of_the_mean_size": 4.2, "mean_absolute_difference_in_changes_between_members_as_percent_of_their_mean_size": 0.0}, "RPBE against r²SCAN+rVV10": {"on_each_member's_sign": {"agree": 2, "disagree": 0}, "on_each_pair's_order": {"agree": 1, "disagree": 0}, "mean_difference": 0.695, "mean_absolute_difference_as_percent_of_the_mean_size": 58.6, "mean_absolute_difference_in_changes_between_members_as_percent_of_their_mean_size": 157.1}}}, {"quantity": "the saddle's energy from the gas, in eV", "methods_and_checks": ["Plane-wave PAW DFT on slabs in the DFT code, with no zero-point terms. A learned potential proposed the structures, r²SCAN+rVV10 converged them, and any other method is a single point on those. This sort of step missed our check against measurements. Against 10 barriers from the gas to the dissociation of H₂, CH₄ and NH₃ on elemental metals, derived from experiments, r²SCAN+rVV10 was off by 0.34 eV on average (55% of their mean size), and too low in 9. Of 24 differences over 0.3 eV between those cases, r²SCAN+rVV10 had the right sign in 24, and was off by 0.26 eV (35%) on average. Most of the references are for a rigid face, where ours relaxes. That of H₂ on Ru is on the way in from the gas, where ours is a later saddle. No precursor was checked. RPBE has no dispersion term, so can put a state that dispersion binds, as it does a large adsorbed molecule, far too high. The methods' agreement is therefore also counted without it."], "members": [{"member": "Hf", "note": "Its own record lists a doubt. The program warned of one of its states in rev-vdW-DF2 and RPBE.", "r²SCAN+rVV10": -1.81, "rev-vdW-DF2": -1.35, "RPBE": 1.97}, {"member": "Sn", "note": "A path with no barrier was found."}, {"member": "Zr", "note": "Its own record lists a doubt. The program warned of one of its states in rev-vdW-DF2 and RPBE.", "r²SCAN+rVV10": -2.04, "rev-vdW-DF2": -1.57, "RPBE": 1.79}], "agreement": {"margin": 0.03, "all methods but RPBE": {"on_each_member's_sign": {"agree": 2, "disagree": 0}, "on_each_pair's_order": {"agree": 1, "disagree": 0}}, "all methods": {"on_each_member's_sign": {"agree": 0, "disagree": 2}, "on_each_pair's_order": {"agree": 1, "disagree": 0}}, "rev-vdW-DF2 against r²SCAN+rVV10": {"on_each_member's_sign": {"agree": 2, "disagree": 0}, "on_each_pair's_order": {"agree": 1, "disagree": 0}, "mean_difference": 0.465, "mean_absolute_difference_as_percent_of_the_mean_size": 24.2, "mean_absolute_difference_in_changes_between_members_as_percent_of_their_mean_size": 4.3}, "RPBE against r²SCAN+rVV10": {"on_each_member's_sign": {"agree": 0, "disagree": 2}, "on_each_pair's_order": {"agree": 1, "disagree": 0}, "mean_difference": 3.81, "mean_absolute_difference_as_percent_of_the_mean_size": 197.7, "mean_absolute_difference_in_changes_between_members_as_percent_of_their_mean_size": 21.7}}}, {"quantity": "the adsorption energy, in eV", "methods_and_checks": ["Plane-wave PAW DFT on slabs in the DFT code, with no zero-point terms. A learned potential proposed the structures, r²SCAN+rVV10 converged them, and any other method is a single point on those. This sort of step missed our check against measurements. Against 10 barriers from the gas to the dissociation of H₂, CH₄ and NH₃ on elemental metals, derived from experiments, r²SCAN+rVV10 was off by 0.34 eV on average (55% of their mean size), and too low in 9. Of 24 differences over 0.3 eV between those cases, r²SCAN+rVV10 had the right sign in 24, and was off by 0.26 eV (35%) on average. Most of the references are for a rigid face, where ours relaxes. That of H₂ on Ru is on the way in from the gas, where ours is a later saddle. No precursor was checked. RPBE has no dispersion term, so can put a state that dispersion binds, as it does a large adsorbed molecule, far too high. The methods' agreement is therefore also counted without it."], "members": [{"member": "Hf", "note": "Its own record lists a doubt. The program warned of one of its states in rev-vdW-DF2 and RPBE.", "r²SCAN+rVV10": -3.03, "rev-vdW-DF2": -2.52, "RPBE": 0.68}, {"member": "Zr", "note": "Its own record lists a doubt. The program warned of one of its states in rev-vdW-DF2 and RPBE.", "r²SCAN+rVV10": -3.19, "rev-vdW-DF2": -2.67, "RPBE": 0.56}], "agreement": {"margin": 0.03, "all methods but RPBE": {"on_each_member's_sign": {"agree": 2, "disagree": 0}, "on_each_pair's_order": {"agree": 1, "disagree": 0}}, "all methods": {"on_each_member's_sign": {"agree": 0, "disagree": 2}, "on_each_pair's_order": {"agree": 1, "disagree": 0}}, "rev-vdW-DF2 against r²SCAN+rVV10": {"on_each_member's_sign": {"agree": 2, "disagree": 0}, "on_each_pair's_order": {"agree": 1, "disagree": 0}, "mean_difference": 0.515, "mean_absolute_difference_as_percent_of_the_mean_size": 16.6, "mean_absolute_difference_in_changes_between_members_as_percent_of_their_mean_size": 6.3}, "RPBE against r²SCAN+rVV10": {"on_each_member's_sign": {"agree": 0, "disagree": 2}, "on_each_pair's_order": {"agree": 1, "disagree": 0}, "mean_difference": 3.73, "mean_absolute_difference_as_percent_of_the_mean_size": 119.9, "mean_absolute_difference_in_changes_between_members_as_percent_of_their_mean_size": 25.0}}}, {"quantity": "the reaction energy, in eV", "methods_and_checks": ["Plane-wave PAW DFT on slabs in the DFT code, with no zero-point terms. A learned potential proposed the structures, r²SCAN+rVV10 converged them, and any other method is a single point on those. This sort of step missed our check against measurements. Against 10 barriers from the gas to the dissociation of H₂, CH₄ and NH₃ on elemental metals, derived from experiments, r²SCAN+rVV10 was off by 0.34 eV on average (55% of their mean size), and too low in 9. Of 24 differences over 0.3 eV between those cases, r²SCAN+rVV10 had the right sign in 24, and was off by 0.26 eV (35%) on average. Most of the references are for a rigid face, where ours relaxes. That of H₂ on Ru is on the way in from the gas, where ours is a later saddle. No precursor was checked. RPBE has no dispersion term, so can put a state that dispersion binds, as it does a large adsorbed molecule, far too high. The methods' agreement is therefore also counted without it."], "members": [{"member": "Hf", "note": "Its own record lists a doubt. The program warned of one of its states in rev-vdW-DF2 and RPBE.", "r²SCAN+rVV10": -2.55, "rev-vdW-DF2": -2.09, "RPBE": 0.99}, {"member": "Sn", "note": "Its own record lists a doubt.", "r²SCAN+rVV10": -4.84, "rev-vdW-DF2": -4.29, "RPBE": -0.77}, {"member": "Zr", "note": "Its own record lists a doubt. The program warned of one of its states in rev-vdW-DF2 and RPBE.", "r²SCAN+rVV10": -2.71, "rev-vdW-DF2": -2.24, "RPBE": 0.87}], "agreement": {"margin": 0.03, "all methods but RPBE": {"on_each_member's_sign": {"agree": 3, "disagree": 0}, "on_each_pair's_order": {"agree": 3, "disagree": 0}}, "all methods": {"on_each_member's_sign": {"agree": 1, "disagree": 2}, "on_each_pair's_order": {"agree": 3, "disagree": 0}}, "rev-vdW-DF2 against r²SCAN+rVV10": {"on_each_member's_sign": {"agree": 3, "disagree": 0}, "on_each_pair's_order": {"agree": 3, "disagree": 0}, "mean_difference": 0.493, "mean_absolute_difference_as_percent_of_the_mean_size": 14.7, "mean_absolute_difference_in_changes_between_members_as_percent_of_their_mean_size": 3.9}, "RPBE against r²SCAN+rVV10": {"on_each_member's_sign": {"agree": 1, "disagree": 2}, "on_each_pair's_order": {"agree": 3, "disagree": 0}, "mean_difference": 3.73, "mean_absolute_difference_as_percent_of_the_mean_size": 110.8, "mean_absolute_difference_in_changes_between_members_as_percent_of_their_mean_size": 23.1}}}]}